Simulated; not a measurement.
{"formula": "Ho3Ag3Ga8", "space_group": "Immm", "property": "Bader charges", "method": {"name": "r²SCAN, with Bader's analysis of the density", "program": "our DFT code", "known_error": "In our tests on ten compounds of lanthanides with 4f in the core, our DFT code's charge on the lanthanide was 0.03 to 0.08 e higher than VASP's, and no other element's differed by more."}, "notes": ["Sites are numbered by element in the order of the structure's list, and are given only where an element's atoms differ by 0.05 e or more.", "A Bader charge is not an oxidation state: in a salt it's usually smaller, and in an alloy it also counts how the atoms share the space.", "Our own script averages the atoms' charges, and gives any maximum of the density on a bond between two like atoms of a non-metal or metalloid to those atoms.", "Electrons between the atoms, as in an electride, count as an atom's unless the density has a maximum there.", "The remaining notes are on the crystal's structure and ground state.", "Ho is calculated as trivalent, with its 4f electrons held in the core, so their moment and levels are left out. Its PAW file is pslibrary's, regenerated with an added f projector that was set by agreement with VASP."], "structure": {"cell": {"a": 4.263, "b": 9.476, "c": 12.842}, "sites": [["Ho", "2a", 0, 0, 0], ["Ho", "4i", 0, 0, 0.301], ["Ag", "2d", 0.5, 0, 0.5], ["Ag", "4h", 0, 0.1969, 0.5], ["Ga", "8l", 0, 0.2811, 0.1432], ["Ga", "8l", 0, 0.3696, 0.3408]], "relaxed_in": "r²SCAN", "starting_structure": "a calculated one from the Materials Project"}, "values": {"mean_charges_e": {"Ho": 1.53, "Ag": -0.44, "Ga": -0.41}, "charges_of_unlike_sites_e": {"Ag1": -0.39, "Ag2": -0.47, "Ga1": -0.33, "Ga2": -0.49}, "mean_basin_volumes_Å3": {"Ho": 17.1, "Ag": 19.4, "Ga": 18.7}}, "ground_state": {"method": "r²SCAN", "program": "our DFT code", "energy_above_hull_meV_per_atom": 0, "magnetic_order_without_4f_moments": "none"}, "run_times": {"this_property": ["Our DFT code, r²SCAN single point with Bader charges (14 atoms, 400 k-points): 21 s on 16 vCPUs (AMD EPYC)."]}}